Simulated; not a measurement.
{"formula": "ZnP2", "space_group": "Pna2_1", "property": "Raman spectrum", "method": {"name": "harmonic modes at Γ, from force constants, Born charges and Raman tensors by perturbation theory in r²SCAN, with Placzek's formula for a powder's areas at 532 nm and 300 K, off resonance", "program": "The DFT code, with our own scripts for the modes, their symmetries and their areas", "known_error": "In our tests on 40 insulators, half of 110 measured Raman lines were met within 1.4%, and nine in ten within 7%; the line of largest area was the one that is measured strongest in 8 of 10 crystals (whose spectra we took from memory), and no efficiency was set against a measured one."}, "notes": ["Strongest means of largest area. Widths aren't calculated, and a narrow line may stand taller.", "Only a few kinds of bond are examined in naming a mode's motion, so it may also stretch others.", "Polar modes are given at their transverse frequencies, with only the Raman area that is scattered within about 15 cm⁻¹ of those. Their longitudinal and oblique waves scatter at other frequencies, and are left out of the lines, the total and the shares.", "Stability away from Γ wasn't calculated.", "The remaining notes are on the crystal's structure and ground state.", "The gap in r²SCAN is typically 20 to 30% too narrow, by our tests."], "caution": "Some of these results are doubtful; see the notes after them.", "structure": {"cell": {"a": 9.228, "b": 5.108, "c": 5.005}, "sites": [["Zn", "4a", 0.1481, 0.0969, 0], ["P", "4a", 0.0034, 0.7414, 0.156], ["P", "4a", 0.132, 0.4306, 0.3354]], "relaxed_in": "r²SCAN", "starting_structure": "a calculated one from the Alexandria database"}, "values": {"lines_allowed_by_symmetry": 33, "strongest_line_cm-1": 422, "strongest_line_percent_of_area": 26, "strongest_line_efficiency_1e-9_per_cm_per_sr": 710, "total_efficiency_1e-9_per_cm_per_sr": 2800, "lines": [{"frequency_cm-1": 88, "symmetry": "A2", "area_percent_of_strongest": 1, "kinetic_energy_and_motion": "Zn 58%, P 42%"}, {"frequency_cm-1": 89, "symmetry": "B1", "area_percent_of_strongest": 6, "kinetic_energy_and_motion": "Zn 56%, P 44%"}, {"frequency_cm-1": 114, "symmetry": "A1", "area_percent_of_strongest": 15, "kinetic_energy_and_motion": "Zn 84%, P 16%"}, {"frequency_cm-1": 117, "symmetry": "B2", "area_percent_of_strongest": 22, "kinetic_energy_and_motion": "Zn 82%, P 18%"}, {"frequency_cm-1": 120, "symmetry": "A2", "area_percent_of_strongest": "<1", "kinetic_energy_and_motion": "Zn 77%, P 23%"}, {"frequency_cm-1": 127, "symmetry": "B2", "area_percent_of_strongest": "<1", "kinetic_energy_and_motion": "Zn 86%"}, {"frequency_cm-1": 129, "symmetry": "B1", "area_percent_of_strongest": 2, "kinetic_energy_and_motion": "Zn 82%, P 18%"}, {"frequency_cm-1": 134, "symmetry": "A1", "area_percent_of_strongest": 16, "kinetic_energy_and_motion": "Zn 85%, P 15%"}, {"frequency_cm-1": 139, "symmetry": "A2", "area_percent_of_strongest": "<1", "kinetic_energy_and_motion": "P 68%, Zn 32%"}, {"frequency_cm-1": 175, "symmetry": "A1", "area_percent_of_strongest": 4, "kinetic_energy_and_motion": "P 69%, Zn 31%"}, {"frequency_cm-1": 184, "symmetry": "A2", "area_percent_of_strongest": 2, "kinetic_energy_and_motion": "Zn 92%"}, {"frequency_cm-1": 208, "symmetry": "B2", "area_percent_of_strongest": "<1", "kinetic_energy_and_motion": "P 92%"}, {"frequency_cm-1": 228, "symmetry": "B1", "area_percent_of_strongest": "<1", "kinetic_energy_and_motion": "P 57%, Zn 43%"}, {"frequency_cm-1": 241, "symmetry": "B2", "area_percent_of_strongest": 12, "kinetic_energy_and_motion": "P 55%, Zn 45%"}, {"frequency_cm-1": 247, "symmetry": "B1", "area_percent_of_strongest": 7, "kinetic_energy_and_motion": "Zn 52%, P 48%"}, {"frequency_cm-1": 283, "symmetry": "A1", "area_percent_of_strongest": 28, "kinetic_energy_and_motion": "P 78%, Zn 22%"}, {"frequency_cm-1": 286, "symmetry": "A2", "area_percent_of_strongest": 1, "kinetic_energy_and_motion": "P 79%, Zn 21%"}, {"frequency_cm-1": 325, "symmetry": "A1", "area_percent_of_strongest": 29, "kinetic_energy_and_motion": "P 89%"}, {"frequency_cm-1": 331, "symmetry": "A2", "area_percent_of_strongest": 2, "kinetic_energy_and_motion": "P 87%"}, {"frequency_cm-1": 333, "symmetry": "A2", "area_percent_of_strongest": 1, "kinetic_energy_and_motion": "P 95%"}, {"frequency_cm-1": 339, "symmetry": "B2", "area_percent_of_strongest": 20, "kinetic_energy_and_motion": "P 87%"}, {"frequency_cm-1": 340, "symmetry": "B1", "area_percent_of_strongest": 4, "kinetic_energy_and_motion": "P 91%"}, {"frequency_cm-1": 342, "symmetry": "B1", "area_percent_of_strongest": 4, "kinetic_energy_and_motion": "P 94%"}, {"frequency_cm-1": 362, "symmetry": "A1", "area_percent_of_strongest": 37, "kinetic_energy_and_motion": "P 85%, Zn 15%"}, {"frequency_cm-1": 365, "symmetry": "B2", "area_percent_of_strongest": 2, "kinetic_energy_and_motion": "P 87%"}, {"frequency_cm-1": 422, "symmetry": "A1", "area_percent_of_strongest": 100, "kinetic_energy_and_motion": "P 99%; stretches P–P"}, {"frequency_cm-1": 424, "symmetry": "A2", "area_percent_of_strongest": "<1", "kinetic_energy_and_motion": "P 97%; stretches P–P"}, {"frequency_cm-1": 452, "symmetry": "B1", "area_percent_of_strongest": "<1", "kinetic_energy_and_motion": "P 99%; stretches P–P"}, {"frequency_cm-1": 456, "symmetry": "B2", "area_percent_of_strongest": 9, "kinetic_energy_and_motion": "P 98%; stretches P–P"}, {"frequency_cm-1": 462, "symmetry": "A1", "area_percent_of_strongest": 45, "kinetic_energy_and_motion": "P 100%; stretches P–P"}, {"frequency_cm-1": 466, "symmetry": "A2", "area_percent_of_strongest": 1, "kinetic_energy_and_motion": "P 100%; stretches P–P"}, {"frequency_cm-1": 472, "symmetry": "B2", "area_percent_of_strongest": 12, "kinetic_energy_and_motion": "P 100%; stretches P–P"}, {"frequency_cm-1": 474, "symmetry": "B1", "area_percent_of_strongest": 6, "kinetic_energy_and_motion": "P 100%; stretches P–P"}], "optical_modes_by_where_symmetry_allows_them": {"Raman": "9A2", "Raman and infrared": "8A1 + 8B1 + 8B2"}, "mean_electronic_permittivity": 8.94}, "ground_state": {"method": "r²SCAN", "program": "dft", "energy_above_hull_meV_per_atom": 0, "magnetic_order": "none"}, "notes_on_the_results": {"notes": ["In the vibration at 422 cm⁻¹, with the largest move of an atom taken as 0.1 Å, the first-order changes of length include +0.03 to +0.17 Å for P–P (2.18 to 2.22 Å long, and changing most at 2.22) and −0.08 to 0.00 Å for Zn–P (2.35 to 2.40 Å long, and changing most at 2.35).", "For the three strongest lines, the sites with at least 15% of the kinetic energy are: P2 (52%) and P1 (47%) in the A1 line at 422 cm⁻¹; P1 (52%) and P2 (48%) in the A1 line at 462 cm⁻¹; P2 (56%), P1 (29%) and Zn (15%) in the A1 line at 362 cm⁻¹. An element's sites are numbered in the structure's order.", "With a least direct gap of only 2.02 eV in r²SCAN, the Raman strengths are rough, and in our test a gap of 1.2 eV gave ZnO the wrong strongest line. They grow fast as a gap narrows, so any error in the gap shows in them, and a laser of 2.33 eV that is near the real gap, or above it, gives other strengths, by resonance."]}, "run_times": {"this_property": ["r²SCAN DFPT Γ-point phonons, permittivity and Born charges with their ground state (12 atoms, 64 k-points, further k-points of its own for the field's response): 78 s on 16 vCPUs (AMD EPYC).", "r²SCAN DFPT Raman tensors and χ⁽²⁾ with their ground state (12 atoms, 75 k-points, 144-point k-mesh for the density and further k-points of its own for the field's response): 75 s on 16 vCPUs (AMD EPYC).", "Together these used 41 vCPU-minutes."]}}